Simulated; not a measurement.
{"formula": "Ag5GaTe6", "space_group": "C2/m", "property": "relaxed structure and formation energy", "method": {"name": "r²SCAN+rVV10", "program": "dft"}, "notes": ["The values with spin–orbit coupling rest on a further run, with no atom moved. All the others leave it out.", "The hull is built from a list of measured and predicted phases of these elements, in the same method. Most of those were relaxed by a learned potential and then loosely by DFT, which in a few left the potential's cell as it was.", "In our tests the cohesive energies of 22 transition metals missed by 0.4 eV per atom on average, and a compound carries its elements' errors in proportion.", "The states at the Fermi level are averaged over about 0.1 eV.", "A label such as Ag1 counts that element's sites, in the structure's order.", "The formation energy is relative to fcc Ag, α-Ga and trigonal Te.", "Our list of phases has no other structure of this formula, so none was compared."], "structure": {"cell": {"a": 7.177, "b": 12.263, "c": 7.117, "beta": 110.32}, "sites": [["Ag", "2a", 0, 0, 0], ["Ag", "4g", 0, 0.3393, 0], ["Ag", "4h", 0, 0.1716, 0.5], ["Ga", "2d", 0, 0.5, 0.5], ["Te", "4i", 0.2335, 0, 0.7283], ["Te", "8j", 0.2271, 0.3372, 0.7547]], "relaxed_in": "r²SCAN+rVV10", "before_relaxation": {"source": "a calculated one from the Alexandria database", "space_group": "C2/m", "cell": {"a": 7.413, "b": 12.432, "c": 7.15, "beta": 111.05}, "sites": [["Ag", "2a", 0, 0, 0], ["Ag", "4g", 0, 0.3396, 0], ["Ag", "4h", 0, 0.1738, 0.5], ["Ga", "2d", 0, 0.5, 0.5], ["Te", "4i", 0.2181, 0, 0.7236], ["Te", "8j", 0.2175, 0.3375, 0.7577]]}}, "values": {"formation_energy_eV_per_atom": -0.074, "energy_above_hull_meV_per_atom": 67, "cohesive_energy_eV_per_atom": 2.9, "band_gap_eV": 0.0, "states_at_fermi_level_per_eV_per_atom": 0.41, "unenhanced_sommerfeld_coefficient_mJ_per_K2_per_mol_of_atoms": 0.97, "density_g_per_cm3": 7.77, "volume_Å3_per_atom": 24.48, "magnetic_order": "none", "formation_energy_with_spin_orbit_eV_per_atom": -0.074, "band_gap_with_spin_orbit_eV": 0.0, "states_at_fermi_level_with_spin_orbit_per_eV_per_atom": 0.4, "dimensions_of_bonding": 3, "is_polar": false, "nearest_neighbours_Å": {"Ag–Te": 2.77, "Ga–Te": 2.81}, "neighbours": {"Ag1": "6 Te (4 at 2.91 and 2 at 2.97 Å) [AgTe₆ octahedron, angles 86 to 94°]", "Ag2": "6 Te (2 at 2.77, 2 at 2.95 and 2 at 3.03 Å) [AgTe₆ octahedron, angles 87 to 96°]", "Ag3": "6 Te (4 at 2.83 and 2 at 3.10 Å) [AgTe₆ octahedron, angles 84 to 94°]", "Ga": "6 Te (4 at 2.81 and 2 at 2.91 Å) [GaTe₆ octahedron]", "Te1": "5 Ag (2 at 2.83, 2 at 2.95 and 1 at 2.97 Å) and 1 Ga at 2.91 Å", "Te2": "5 Ag at 2.77 to 3.10 Å and 1 Ga at 2.81 Å"}, "shortest_distances_of_other_pairs_Å": {"Ag–Ag": 3.94}, "lowest_mixture_of_other_formulas": [{"formula": "Ag2Te", "space_group": "P2_1/c", "share_of_atoms": 0.5, "formation_energy_eV_per_atom": -0.081, "structure_is_from": "the Materials Project"}, {"formula": "AgGaTe2", "space_group": "I-42d", "share_of_atoms": 0.333, "formation_energy_eV_per_atom": -0.301, "structure_is_from": "the Materials Project"}, {"formula": "Te", "share_of_atoms": 0.167}], "energy_above_that_mixture_meV_per_atom": 67}, "notes_on_the_results": {"notes": ["DFT reaches this structure both by itself and after a learned potential has taken the relaxation's first steps. No distortion of lower symmetry was looked for, except any that an order of spins or orbitals brings, so the crystal may be unstable against one.", "Through their 6 Te, Ag1 and Ag2 each share edges with 10 Ag and 2 Ga, and corners with 4 Ag (Ag–Te–Ag 173 to 177°) and 2 Ga. Through its 6 Te, Ag3 shares edges with 9 Ag and 3 Ga, and corners with 6 Ag (Ag–Te–Ag 173 to 177°). Through its 6 Te, Ga shares edges with 12 Ag, and corners with 6 Ag.", "No lower state came from starting with parallel spins."], "on_the_method": {"known_error": "On compounds with a large volume per atom in our tests, it missed measured formation enthalpies by 0.06 eV per atom and volumes by 1.7% on average. Its competing phases and elements may have used any of our builds. Put on one zero, their energies agreed within 0.13 meV per atom in nine of ten, but about one magnetic run in fifty ended in another state."}}, "run_times": {"relaxation_and_ground_state": ["The learned potential PET-MAD, first guess at the structure, which DFT may not use (12 atoms): 14 s on 4 vCPUs (AMD EPYC).", "r²SCAN+rVV10 single point, 2 runs (12 atoms, spin-polarised): 25 s (30 k-points) and 28 s (36 k-points) on 4 vCPUs (Intel Xeon).", "r²SCAN+rVV10 single point, 4 runs (12 atoms): from 10 s (5×5×5 k-mesh, light settings) to 26 s (288 k-points) on 16 vCPUs (Intel Xeon), summing to 68 s.", "r²SCAN+rVV10 relaxation, 3 runs (12 atoms): from 15 s (60 k-points, 6 steps) to 46 s (288 k-points, 7 steps) on 16 vCPUs (Intel Xeon), summing to 98 s.", "r²SCAN+rVV10 single point with band energies (12 atoms, 180 k-points, bands at 230 k-points): 36 s on 16 vCPUs (Intel Xeon).", "r²SCAN+rVV10 single point with density of states (12 atoms, 4×4×4 k-mesh, 8×8×8 k-mesh for the density of states): 14 s on 16 vCPUs (Intel Xeon).", "r²SCAN+rVV10+SOC single point with density of states (12 atoms, 4×4×4 k-mesh, 8×8×8 k-mesh for the density of states): 68 s on 16 vCPUs (Intel Xeon).", "Together these used 80 vCPU-minutes."]}}